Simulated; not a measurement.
{"formula": "MgCdTe2", "space_group": "Pmc2_1", "property": "spin–orbit splittings at the band edges", "method": {"name": "r²SCAN with spin–orbit coupling", "program": "dft", "known_error": "In our tests on 11 semiconductors with no atom heavier than tellurium, r²SCAN's split-off energies were typically 5% under the measured ones (in Carrier and Wei, arXiv:cond-mat/0403409), while its gaps are usually too narrow, and its spin splittings have had only one test against measurement (Sakano et al., arXiv:1205.3005)."}, "notes": ["The bands, and so the gap, were made self-consistent with spin–orbit coupling, with no atom moved.", "The remaining notes are on the crystal's structure and ground state.", "The gap in r²SCAN+rVV10 is typically 20 to 30% too narrow, by our tests.", "With spin–orbit coupling a gap in r²SCAN+rVV10 is usually too narrow, so it needn't be nearer the real one than the gap without."], "structure": {"cell": {"a": 4.588, "b": 7.908, "c": 7.498}, "sites": [["Mg", "2a", 0, 0.1665, 0], ["Cd", "2b", 0.5, 0.3332, 0.4986], ["Te", "2a", 0, 0.1639, 0.6283], ["Te", "2b", 0.5, 0.3293, 0.1211]], "relaxed_in": "r²SCAN+rVV10", "starting_structure": "a calculated one from the Alexandria database"}, "values": {"r²SCAN_gap_without_the_coupling_eV": 2.12, "r²SCAN_gap_with_the_coupling_eV": 1.86, "valence_top_at": "Γ", "conduction_bottom_at": "Γ", "valence_spin_splitting_meV": 0, "valence_spin_splitting_coefficient_α_eV_Å": "under 0.05", "conduction_spin_splitting_meV": 0, "conduction_spin_splitting_coefficient_α_eV_Å": 0.15}, "ground_state": {"method": "r²SCAN+rVV10", "program": "dft", "energy_above_hull_meV_per_atom": 4, "magnetic_order": "none"}, "notes_on_the_results": {"notes": ["Without the coupling, the valence edge at Γ has three levels within 60 meV. With it, the second pair of levels there lies 37 meV lower than the first, and the third 589 meV lower. The closest fit to one threefold level has a split-off energy of 568 meV. That doesn't count as a value, since without the coupling another level lies 449 meV lower, and the coupling here may be strong enough to mingle the two.", "Without the coupling, the conduction edge isn't a threefold level that lies clear of the other bands, so it gets no split-off energy.", "Spins at the valence edge: the band's two branches lie within 1 meV of each other. Near Γ they have no splitting that is linear in k, or one with a coefficient under 0.05 eV Å.", "Spins at the conduction edge: the band's two branches lie within 1 meV of each other. Near Γ they part by 2αk, with a linear coefficient α of 0.15 eV Å along [1 0 0], 0.09 along [0 1 0], and next to nothing at right angles to both. The spins circle round the point at right angles to k, in Rashba's pattern. Their component along any one axis makes up at most 76% of their squared length, with each direction of k weighted by its splitting squared. By the same measure, Rashba's pattern makes up 92%."]}, "run_times": {"this_property": ["r²SCAN single point, 2 runs (8 atoms): 8 s (45 k-points) and 16 s (144 k-points) on 4 vCPUs (AMD EPYC).", "r²SCAN single point with band energies, 2 runs (8 atoms, 45 k-points): 9 s (bands at 4 k-points) and 16 s (bands at 48 k-points) on 4 vCPUs (AMD EPYC).", "r²SCAN+SOC single point with band energies (8 atoms, 45 k-points, with a search for the band edges over many further k-points): 39 s on 16 vCPUs (AMD EPYC).", "Together these used 14 vCPU-minutes."]}}